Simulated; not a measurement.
{"formula": "In2SnMoO8", "space_group": "Cmmm", "property": "large polarons", "method": {"name": "r²SCAN, by Fröhlich's model and Feynman's solution of it, from the band masses, the Born charges and the vibrations at Γ", "program": "dft", "known_error": "In our tests on six simple semiconductors and halides, the electrons' coupling lay within 20% of the value that follows from measurements in five (listed by Devreese, arXiv:cond-mat/0004497) and was half of it in CuCl (whose measured phonon we took from memory), and holes, edges of d or f bands and compounds of Pb, Bi or Po weren't tested."}, "notes": ["The values leave out spin–orbit coupling.", "The remaining notes are on the crystal's structure and ground state.", "The gap in r²SCAN is typically 20 to 30% too narrow, by our tests."], "caution": "Some of these results are doubtful; see the notes after them.", "structure": {"cell": {"a": 6.675, "b": 6.934, "c": 6.384}, "sites": [["In", "4k", 0, 0, 0.2518], ["Sn", "2b", 0.5, 0, 0], ["Mo", "2c", 0.5, 0, 0.5], ["O", "4g", 0.2047, 0, 0], ["O", "4h", 0.2141, 0, 0.5], ["O", "8n", 0, 0.317, 0.2717]], "relaxed_in": "r²SCAN", "starting_structure": "a calculated one from the Alexandria database"}, "values": {"electron_frohlich_coupling": null, "electron_polaron_binding_meV": null, "electron_polaron_mass_m_e": null, "hole_frohlich_coupling": null, "hole_polaron_binding_meV": null, "hole_polaron_mass_m_e": null, "mean_longitudinal_polar_phonon_meV": null}, "ground_state": {"method": "r²SCAN", "program": "dft", "energy_above_hull_meV_per_atom": 84, "magnetic_order": "none"}, "notes_on_the_results": {"notes": ["A vibration at Γ is imaginary, at 58i cm⁻¹, so the crystal would distort. That vibration's kinetic energy is 63% Sn and 27% Mo. The model can't be solved with that vibration. ε∞, which doesn't depend on the vibrations, is 5.36."]}, "run_times": {"this_property": ["r²SCAN DFPT Γ-point phonons, permittivity and Born charges with their ground state (12 atoms, 96 k-points, further k-points of its own for the field's response): 55 s on 16 vCPUs (Intel Xeon).", "r²SCAN single point with band energies, 2 runs (12 atoms, 72 k-points, bands at 56 k-points): 20 s each on 4 vCPUs (Intel Xeon).", "Together these used 17 vCPU-minutes."]}}